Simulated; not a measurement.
{"series": "Core levels after adsorption of oxidants on amorphous HfO₂ with 6.7 OH per nm²", "what_changes": "the oxidant", "about": "These values are gathered from the members' own records, and the series may have further members that aren't given here. A pair of members is compared in the methods that have both. The methods disagree on it if two put it in opposite orders, each by more than any stated margin, and it's otherwise too close to tell if one is within that margin. Signs are counted likewise. A percentage is null where the mean size is within the margin. Agreement between methods doesn't show that they're right.", "quantities": [{"quantity": "O 1s binding energy from the clean face's vacuum level, in eV", "methods_and_checks": ["Plane-wave PAW DFT in VASP 6.6.1, as the difference of total energies with and without a core hole, corrected on a surface for the hole's periodic images. Each functional takes the same structure, which r²SCAN+rVV10 in our DFT code relaxed, mostly from a learned potential's proposal. Each element's binding energies are tied to one measured line, so the functionals' agreement on their size shows little, and it's their changes between members that test them. The runs have a frozen core, and on our test molecules r²SCAN's 2p shifts of Al, Si, P and S were on average 6 to 7% larger than all-electron PySCF's, by up to 0.6 eV, and some metals' were off by as large a share or more. A small shift whose initial- and final-state parts nearly cancel can be off by a larger one. A member with unlike atoms of an element gives the sort that its note names. Unless the quantity names an element, that atom can be of another element from one member to the next, as the one that binds comes first. Outside metals each face has its own zero, its vacuum level, so a change of binding energy between faces includes that of their potentials, and spectra wouldn't show it as it stands. Members can differ in their site and coverage, and their own records have the known errors."], "members": [{"member": "H2O", "note": "1s of O in H2O, bonded to 2 H, and to Hf of the surface; its sort is unchecked against measurements", "r²SCAN": 537.86, "HSE06": 537.89, "PBEsol": 537.76}, {"member": "H2O2", "note": "1s of O in H2O2, bonded to H and O, and to Hf of the surface; its own record has a doubt; its sort is unchecked against measurements. Its energy was slow to settle, probably as electrons drifted into a level that the hole pulls down, so every functional's value may include some or all of that transfer.", "r²SCAN": 538.24, "HSE06": 538.33, "PBEsol": 538.23}, {"member": "N2O", "note": "1s of O in N2O, bonded to N; its own record has a doubt; its sort is unchecked against measurements. Its energy was slow to settle, probably as electrons drifted into a level that the hole pulls down, so every functional's value may include some or all of that transfer.", "r²SCAN": 540.17, "HSE06": 540.2, "PBEsol": 540.02}], "agreement": {"margin": 0.1, "all methods": {"on_each_member's_sign": {"agree": 3, "disagree": 0}, "on_each_pair's_order": {"agree": 3, "disagree": 0}}, "HSE06 against r²SCAN": {"on_each_member's_sign": {"agree": 3, "disagree": 0}, "on_each_pair's_order": {"agree": 3, "disagree": 0}, "mean_difference": 0.05, "mean_absolute_difference_as_percent_of_the_mean_size": 0.0, "mean_absolute_difference_in_changes_between_members_as_percent_of_their_mean_size": 2.6}, "PBEsol against r²SCAN": {"on_each_member's_sign": {"agree": 3, "disagree": 0}, "on_each_pair's_order": {"agree": 3, "disagree": 0}, "mean_difference": -0.0867, "mean_absolute_difference_as_percent_of_the_mean_size": 0.0, "mean_absolute_difference_in_changes_between_members_as_percent_of_their_mean_size": 6.1}}}, {"quantity": "shift of the named atom's line from the free molecule's, in eV", "methods_and_checks": ["Plane-wave PAW DFT in VASP 6.6.1, as the difference of total energies with and without a core hole, corrected on a surface for the hole's periodic images. Each functional takes the same structure, which r²SCAN+rVV10 in our DFT code relaxed, mostly from a learned potential's proposal. Each element's binding energies are tied to one measured line, so the functionals' agreement on their size shows little, and it's their changes between members that test them. The runs have a frozen core, and on our test molecules r²SCAN's 2p shifts of Al, Si, P and S were on average 6 to 7% larger than all-electron PySCF's, by up to 0.6 eV, and some metals' were off by as large a share or more. A small shift whose initial- and final-state parts nearly cancel can be off by a larger one. A member with unlike atoms of an element gives the sort that its note names. Unless the quantity names an element, that atom can be of another element from one member to the next, as the one that binds comes first. Outside metals each face has its own zero, its vacuum level, so a change of binding energy between faces includes that of their potentials, and spectra wouldn't show it as it stands. Members can differ in their site and coverage, and their own records have the known errors."], "members": [{"member": "H2O", "note": "1s of O in H2O, bonded to 2 H, and to Hf of the surface; counted from free H2O's O bonded to 2 H; its sort is unchecked against measurements", "r²SCAN": -2.04, "HSE06": -2.01, "PBEsol": -2.14}, {"member": "H2O2", "note": "1s of O in H2O2, bonded to H and O, and to Hf of the surface; counted from free H2O2's O bonded to H and O; its own record has a doubt; its sort is unchecked against measurements. Its energy was slow to settle, probably as electrons drifted into a level that the hole pulls down, so every functional's value may include some or all of that transfer.", "r²SCAN": -2.64, "HSE06": -2.56, "PBEsol": -2.74}, {"member": "N2O", "note": "1s of N in N2O, bonded to N, and to Hf of the surface; counted from free N2O's N bonded to N; its own record has a doubt; its sort is unchecked against measurements. Its energy was slow to settle, probably as electrons drifted into a level that the hole pulls down, so every functional's value may include some or all of that transfer.", "HSE06": -1.68, "PBEsol": -1.94}]}, {"quantity": "shift from the substrate's own line, of a surface atom that the species has changed, in eV", "methods_and_checks": ["Plane-wave PAW DFT in VASP 6.6.1, as the difference of total energies with and without a core hole, corrected on a surface for the hole's periodic images. Each functional takes the same structure, which r²SCAN+rVV10 in our DFT code relaxed, mostly from a learned potential's proposal. Each element's binding energies are tied to one measured line, so the functionals' agreement on their size shows little, and it's their changes between members that test them. The runs have a frozen core, and on our test molecules r²SCAN's 2p shifts of Al, Si, P and S were on average 6 to 7% larger than all-electron PySCF's, by up to 0.6 eV, and some metals' were off by as large a share or more. A small shift whose initial- and final-state parts nearly cancel can be off by a larger one. A member with unlike atoms of an element gives the sort that its note names. Unless the quantity names an element, that atom can be of another element from one member to the next, as the one that binds comes first. Outside metals each face has its own zero, its vacuum level, so a change of binding energy between faces includes that of their potentials, and spectra wouldn't show it as it stands. Members can differ in their site and coverage, and their own records have the known errors."], "members": [{"member": "H2O", "note": "4f7/2 of surface Hf bonded to 6 O, and to O of the species; its sort is unchecked against measurements", "r²SCAN": 0.38, "HSE06": 0.4, "PBEsol": 0.34}, {"member": "H2O2", "note": "4f7/2 of surface Hf bonded to 6 O, and to O of the species; its sort is unchecked against measurements", "r²SCAN": 0.36, "HSE06": 0.4, "PBEsol": 0.33}, {"member": "N2O", "note": "4f7/2 of surface Hf bonded to 6 O, and to N of the species; its sort is unchecked against measurements", "r²SCAN": 0.32, "HSE06": 0.35, "PBEsol": 0.31}], "agreement": {"margin": 0.1, "all methods": {"on_each_member's_sign": {"agree": 3, "disagree": 0}, "on_each_pair's_order": {"agree": 0, "disagree": 0, "too_close_to_tell": 3}}, "HSE06 against r²SCAN": {"on_each_member's_sign": {"agree": 3, "disagree": 0}, "on_each_pair's_order": {"agree": 0, "disagree": 0, "too_close_to_tell": 3}, "mean_difference": 0.03, "mean_absolute_difference_as_percent_of_the_mean_size": 8.5, "mean_absolute_difference_in_changes_between_members_as_percent_of_their_mean_size": null}, "PBEsol against r²SCAN": {"on_each_member's_sign": {"agree": 3, "disagree": 0}, "on_each_pair's_order": {"agree": 0, "disagree": 0, "too_close_to_tell": 3}, "mean_difference": -0.0267, "mean_absolute_difference_as_percent_of_the_mean_size": 7.5, "mean_absolute_difference_in_changes_between_members_as_percent_of_their_mean_size": null}}}]}